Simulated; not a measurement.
{"formula": "YInO3", "space_group": "Pnma", "property": "point defect", "of": {"defect": "In vacancy"}, "method": {"name": "r²SCAN supercell at one k-point, searched from several starting structures in PBEsol, corrected for its size, and set against HSE06's band edges", "program": "VASP 6.6.1, with our DFT code for the band edges and the permittivity, and pydefect 0.10.1 for the correction", "known_error": "This sort of defect wasn't checked systematically, but donors' levels deeper than 0.1 eV were 0.4 eV from measured ones on average, and anion vacancies' 0.6 eV; formation energies were 0.5 eV off for Schottky and Frenkel pairs, nearly all in halides, and a like calculation of neutral oxygen vacancies was 0.8 eV off."}, "notes": ["Charges from +3 to −3 were calculated, in a supercell of 80 atoms whose images lie 11.0 Å apart. There, at one mean-value k-point, away from Γ, VASP relaxed 55 defect structures with PBEsol, and then, with r²SCAN, the best at each charge that the defect held. A relaxation stops, often at its first step in the second functional, once it is predicted to gain under 4 meV more in the first or 8 meV in the second, and that gain is counted. One that runs out of steps may have up to 50 meV left. The size correction (after Kumagai and Oba) uses a static permittivity of 18 to 68 by axis.", "Only the nearest neighbours are listed, so longer bonds may be left out.", "The remaining notes are on the crystal's structure and ground state.", "The gap in r²SCAN is typically 20 to 30% too narrow, by our tests."], "caution": "Some of these results are doubtful; see the notes after them.", "values": {"stable_charges": null, "transition_levels": null, "formation_energy_with_fermi_level_at_valence_band_top_eV": null, "formation_energy_with_fermi_level_in_mid_gap_eV": null}, "structure": {"cell": {"a": 5.808, "b": 8.118, "c": 5.484}, "sites": [["Y", "4c", 0.0649, 0.25, 0.477], ["In", "4a", 0, 0, 0], ["O", "4c", 0.4309, 0.25, 0.6431], ["O", "8d", 0.1914, 0.5745, 0.6873]], "relaxed_in": "r²SCAN", "starting_structure": "a calculated one from the Materials Cloud three-dimensional crystals database, as copied in the data set Massive Atomic Diversity"}, "ground_state": {"method": "r²SCAN", "program": "our DFT code", "energy_above_hull_meV_per_atom": 44, "magnetic_order": "none"}, "notes_on_the_results": {"notes": ["The band edges are HSE06's, by our DFT code, 4.3 eV apart. Aligned by the mean electrostatic potential, HSE06's valence-band top lies 0.68 eV below r²SCAN's, and its conduction-band bottom 0.16 eV above r²SCAN's, whose gap is 3.44 eV with the supercell's settings. Unless it is said below, a deep level stays put while those edges move, so its depth changes by that edge's shift.", "The defect's levels aren't settled, since the perfect crystal itself gains by the distortion that the defect sets off.", "What follows is what came out all the same, and none of it is settled. Started from the distortion around one of the defect's states, the perfect supercell falls by 0.26 eV in PBEsol, and each state's energy may hold a gain of that kind. As the Fermi level rises through the gap, the defect's charge goes from +3 to +1, then −3. (+3/+1) lies 0.55 eV above the valence-band top and 3.73 eV below the conduction-band bottom. It takes more than one electron at once, but there the charge +2 lies 0.01 eV higher, so near that a negative U isn't shown. (+1/−3) lies 1.20 eV above the valence-band top and 3.08 eV below the conduction-band bottom. It takes more than one electron at once (negative U), and there the charge 0 lies 0.20 eV higher, −1 lies 0.12 eV higher and −2 lies 0.22 eV higher.", "At a charge of −3, its 6 nearest O (at first 2.13 to 2.21 Å away) move about 0.1 Å outwards. At a charge of +1, one O atom nearby moves 1.8 Å, and then has 2 O at 1.46 Å. At a charge of +3, one O atom nearby moves 2.1 Å, into the empty site, and then has 2 O at 1.44 to 1.49 Å, and 5 atoms have between them formed 3 O–O bonds of 1.44 to 1.51 Å.", "At a charge of −1 it can rearrange, but the best such structure that was found misses being stable by 0.12 eV where it comes nearest: its 6 nearest O (at first 2.13 to 2.21 Å away) move by up to 0.3 Å outwards and 0.4 Å inwards, and two O have formed a bond of 1.49 Å.", "Formation energy, not settled: 2.35 eV with the Fermi level in mid-gap (2.88 eV at the valence-band top and −4.06 eV at the conduction-band bottom), under the conditions of growth that favour the defect most, with a chemical potential, counted from the element at 0 K, of −2.98 eV for In, in equilibrium with O₂ gas at 1000 K and 1 bar and solid In₂O₃ from the Materials Project. Under the conditions that favour it least, it costs 2.95 eV more. Where the energy is below zero, the defect would form until it had moved the Fermi level. These energies put the crystal 44 meV per atom above its competing phases of other formulas, so it is taken as level with them, which narrows the chemical potentials' range or fixes them.", "At a charge of +1 the defect can capture an electron from the conduction-band bottom, which frees 2.87 eV. Its luminescence isn't settled, since its levels aren't, so these numbers are only for information. The atoms then rearrange, by 23.1 amu^½ Å in mass-weighted distance, and give 3.01 eV to phonons, which is more than that, so it gives off no light. Of that relaxation, 0.33 eV is the correction for the cell's size, mostly for the ions' polarisation beyond it. The motion and its forces are only those within the cell. An atom moves by 1.5 Å or more, so that distance is too long if a like site lies nearer. By the forces that set off that motion, the phonons' mean energy is 26 meV, and so the Huang–Rhys factor is 118. The two states' parabolas cross 0.00 eV up, which is the classical barrier to capture without light. Any error in HSE06's gap passes into these energies. This capture is at the level (+1/0), 1.40 eV above the valence-band top and 2.87 eV below the conduction-band bottom. That isn't among the levels above, since the state at a charge of 0 misses being stable by 0.20 eV where it comes nearest. In that state, with one unpaired electron and 82% of the atoms' spin on two O, one O atom nearby moves 1.0 Å, and then has 1 O at 1.37 Å, while 2 other O atoms move 0.5 to 0.7 Å towards the site.", "At a charge of +3 and +1 at least one starting structure didn't settle, or rearranged the whole cell, and is left out. At a charge of −1 or above, the vacancy's holes can bond the anions around it in many ways. So further starting structures brought those anions together, or moved one towards the empty site. The most promising new structures, if any, were also relaxed in r²SCAN, and count where it finds them clearly lower. A still lower one isn't ruled out. Not every starting structure settled in the search for a distortion that traps a hole at a charge of −3, so a lower state at a charge of −2 may have been missed.", "These further numbers aren't settled. At a charge of −2 the search for a trapped hole found one that is bound by 1.33 eV, but without the hole that structure relaxes in PBEsol to 0.10 eV below the counted one at −3. The distortion that traps the hole costs 1.27 eV, so that its light would peak at 1.67 eV.", "The remaining notes are on the crystal's structure and ground state.", "Another structure of this formula, a measured one (COD 4031663) in space group P6_3cm, lies 40 meV per atom below the crystal."]}, "run_times": {"this_property": ["Our DFT code, r²SCAN single point (20 atoms, 36 k-points): 9 s on 4 vCPUs (AMD EPYC).", "Our DFT code, HSE06 single point with band energies (20 atoms, 24 k-points, bands at 1 k-point): 45 s on 16 vCPUs (AMD EPYC).", "Our DFT code, r²SCAN single point with band energies (20 atoms, 90 k-points, bands at 4 k-points): 15 s on 4 vCPUs (AMD EPYC).", "Our DFT code, r²SCAN DFPT Γ-point phonons, permittivity and Born charges with their ground state (20 atoms, 36 k-points, further k-points of its own for the field's response): 50 s on 16 vCPUs (AMD EPYC).", "Our DFT code, r²SCAN DFPT Γ-point phonons with their ground state (20 atoms, 150 k-points): 83 s on 16 vCPUs (AMD EPYC).", "pydefect, finite-size charge corrections, 70 runs: 2 to 6 s each on 4 vCPUs, summing to 2.9 min.", "Its runs, timed or not, include those on the perfect crystal, and any on an element, but not those behind its hull of competing phases."]}}